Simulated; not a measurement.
{"formula": "Hg2Cd", "space_group": "I4/mmm", "property": "orbital make-up of the electronic states", "method": {"name": "r²SCAN, with Löwdin's projections of the states", "program": "our DFT code", "known_error": "In our tests on 61 crystals, our DFT code and VASP agreed within 0.05 eV on a centre and 1 point on a share nine times in ten, but another choice of orbitals often changes a share by 10 to 60% of itself, and typically moves a centre by 0.1 eV, or by 0.3 for an early metal's d and 0.7 for a metal's p."}, "notes": ["Our DFT code projects the states on free atoms' orbitals, made orthogonal by Löwdin's method, and our own script averages over energy, so counts and shares are approximate.", "A shell's centre is the mean energy of the middle 80% of its filled states, over all its element's atoms, and its marks are the means around their 10% and 90% points. Its count includes its share of the bonds, so a formally empty shell has one too.", "In our tests against measurement (in arXiv:1505.05245 and arXiv:2007.11150), r²SCAN put the d states of Zn and Cd 1.6 to 3.2 eV too high.", "Energies are from the Fermi level, and states are counted down to −17 eV. A shell may have gaps between its marks, so its centre is a mean and needn't be a level. Weight in a distant band can pull a mark far out, and the centre too.", "Densities of states are of both spins, and are converged to about 5%, except beside narrow peaks and in dips. Those at the Fermi level are averaged over about 0.1 eV, so beside a steep edge they take in its tail.", "These states are calculated without spin–orbit coupling, which would split Hg 5d."], "caution": "Some of these results are doubtful; see the notes after them.", "values": {"filled_shells": {"Hg 5d": {"electrons_per_atom": 10.0, "centre_eV": -7.46, "lower_mark_eV": -8.3, "upper_mark_eV": -6.8}, "Cd 4d": {"electrons_per_atom": 10.0, "centre_eV": -9.41, "lower_mark_eV": -9.7, "upper_mark_eV": -8.6}}, "states_at_the_fermi_level_per_eV_per_atom": 0.28, "mean_states_per_eV_per_atom_in_ranges_from_the_fermi_level": {"−1.5 to 0 eV": 0.31, "−0.3 to 0 eV": 0.3, "0 to 0.3 eV": 0.27, "0 to 1.5 eV": 0.33}, "shares_at_the_fermi_level_percent": {"Hg 5d": 2, "the rest": 98}, "states_at_the_fermi_level_per_eV_per_atom_of_its_element": {"Hg 5d": 0.008, "Cd 4d": 0.002}}, "structure": {"cell": {"a": 4.082, "c": 8.589}, "sites": [["Hg", "4e", 0, 0, 0.3328], ["Cd", "2a", 0, 0, 0]], "relaxed_in": "r²SCAN", "starting_structure": "a calculated one from the Materials Project"}, "ground_state": {"method": "r²SCAN", "program": "our DFT code", "energy_above_hull_meV_per_atom": 8, "magnetic_order": "none"}, "notes_on_the_results": {"notes": ["Within 1.5 eV of the Fermi level the density of states, per eV and atom and averaged over about 0.1 eV, is highest (0.39) at +0.85 eV. Within 1.5 eV of the Fermi level it is lowest (0.26) at +0.35 eV.", "The rest of the states lies in shells that aren't named, such as most elements' outer s, or in no orbital, as between the atoms. At the Fermi level it is so large that the named shells are a poor description. Most metals' empty p shells aren't projected on, so their neighbours' counts and shares take in part of that weight.", "The remaining notes are on the crystal's structure and ground state.", "Learned potentials relaxed some other structures of this formula and put them higher, and DFT didn't calculate them, so one may still be lower."]}, "run_times": {"this_property": ["Our DFT code, r²SCAN single point with density of states (3 atoms, 10×10×10 k-mesh, 18×18×18 k-mesh for the density of states): 15 s on 4 vCPUs (AMD EPYC)."]}}